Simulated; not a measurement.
{"material": "amorphous Si₆₄Sr₃₆ oxide", "family": "silicate glasses and oxynitrides", "design": {"base": "Si", "second": "Sr", "second_percent": 36, "third": null, "third_percent": 0, "fourth": null, "fourth_percent": 0, "nitrogen": 0}, "nominal_atomic_percent": {"O": 62.12, "Si": 24.24, "Sr": 13.64}, "method": "The learned potential PET-MAD-S 1.6 cooled 6 melts of about 99 atoms (starting temperature 3600 to 4200 K) at 79 to 92 K/ps, with its pressure corrected to DFT's, to 45% of their starting temperature, and then to 300 K in a few ps. r²SCAN+rVV10 then relaxed each glass's atoms and volume at 0 K. Springs kept the hot anions from pairing. So fast a quench leaves more disorder than a real glass has, and the composition may really crystallise or unmix. VASP then calculated the cells in r²SCAN+rVV10 at one k-point, without spin. A cell counts as relaxed if no force is over 0.15 eV/Å. A learned potential proposes how the ions follow a strain or a field, and directions in which it slides are pinned. That can leave one cell's modulus a fifth too high. The moduli are Voigt's averages, an upper bound. Neighbours are counted within 1.32 times the cation's usual distance to its three nearest anions, and their means are over the cations. The mean bond length averages each kind of bond's median. The formation energy is from the elements' crystals and molecules, whose runs had their own cutoff and k-meshes, with no correction. The electrons' responses are plain r²SCAN's. The spectrum is of independent electrons on a finer mesh, with the empty bands raised by HSE06's shift. Tauc's line is fitted where α is 30,000 to 200,000 per cm, and no gap is given where it ends well below the cells' lowest transitions. The index is at 633 nm, from ε∞ in a finite field, with that spectrum's dispersion.", "check_against_measurements": {"summary": "Against measurements on dense films and bulk glasses of oxides and oxynitrides, this method's mean error, and its root-mean-square error in a change, were: density 1% low and 5% (45 cases); Young's modulus 18% low and 21% (29 cases); index 1% high and 3% (34 cases); dielectric constant κ 3% low and 37% (76 cases); Tauc gap 13% low and 23% (31 cases, and 1 with no value). Over amorphous materials of all sorts, they were 1% high and 2% for 50 bond lengths, and 1% high and 13% for 53 coordination numbers. No formation energy or thermal conductivity was compared.", "properties": {"density": {"bar": "met", "least_change_taken_as_resolved": "12%"}, "Young's modulus": {"bar": "missed, with an error in a change of 21% (23% among films), against a bar of 11% and 64% for predicting no change", "least_change_taken_as_resolved": "26%"}, "refractive index": {"bar": "missed, with an error in a change of 4.1% among films, against a bar of 3.5% and 19% for predicting no change", "least_change_taken_as_resolved": "7%"}, "dielectric constant κ": {"bar": "missed, with an error in a change of 37% (45% among films), against a bar of 15% and 90% for predicting no change", "least_change_taken_as_resolved": "57%"}, "Tauc gap": {"bar": "missed, with an error in a change of 23%, against a bar of 9% and 39% for predicting no change", "least_change_taken_as_resolved": "26%"}, "mean bond length": {"bar": "missed, with an error in a change of 2.7% among films, against a bar of 2% and 22% for predicting no change", "least_change_taken_as_resolved": "4%"}, "mean coordination number": {"bar": "missed, with an error in a change of 13% (15% among films), against a bar of 10% and 69% for predicting no change", "least_change_taken_as_resolved": "17%"}}}, "density_g_per_cm3": {"mean": 3.297, "standard_error": 0.03, "cells": 6}, "youngs_modulus_gpa": {"mean": 62.711, "standard_error": 3.935, "cells": 6}, "refractive_index": {"mean": 1.602, "standard_error": 0.007, "cells": 4}, "static_dielectric_constant": {"mean": 7.542, "standard_error": 0.273, "cells": 4}, "tauc_gap_ev": {"mean": 6.217, "standard_error": 0.035, "cells": 4}, "mean_coordination": {"mean": 5.089, "standard_error": 0.052, "cells": 6}, "mean_bond_length_angstrom": {"mean": 2.117, "standard_error": 0.015, "cells": 6}, "formation_energy_ev_per_atom": {"mean": -3.135, "standard_error": 0.007, "cells": 6}, "reuss_lower_bound_on_youngs_modulus_gpa": 55.917, "neighbours": {"O": {"Si": {"number": 1.564, "median_distance_angstrom": 1.633}, "Sr": {"number": 1.539, "median_distance_angstrom": 2.607}}, "Si": {"O": {"number": 4.007, "median_distance_angstrom": 1.633}}, "Sr": {"O": {"number": 7.012, "median_distance_angstrom": 2.607}}}, "spectrum": {"note": "Near and below the gap it includes the defect states that so fast a quench leaves.", "photon_energy_ev": [5.2, 5.7, 6.2, 6.7, 7.2, 7.7, 8.2, 8.7, 9.2], "epsilon_2": [0.001, 0.009, 0.032, 0.091, 0.206, 0.367, 0.65, 1.039, 1.495]}, "notes_on_the_results": {"remarks": ["HSE06's highest filled and lowest empty levels at Γ, which may be a defect's, lie 5.66, 5.27, 5.49, 5.75 eV apart in the cells. It puts the six levels on each side of the gap 1.13 eV further apart, on average, than r²SCAN does.", "Tauc's line is fitted to the cells' mean r²SCAN spectrum of independent electrons, raised by that much, where α is 30,000 to 200,000 cm⁻¹. α first reaches 10,000 cm⁻¹ at 6.45 eV and 100,000 cm⁻¹ at 7.95 eV.", "The cells' own indices are 1.607, 1.586, 1.620, 1.597, and those cells' mean density is 3.287 g/cm³."]}, "run_times": ["melt and quench on the learned potential PET-MAD-S 1.6 (with VASP's single points, to correct its pressure), 6 runs (98 to 100 atoms): 4,868 to 7,046 s each on 4 vCPUs (AMD EPYC, Intel Xeon).", "r²SCAN+rVV10 relaxation in VASP, 6 runs (98 to 100 atoms): 543 to 2,410 s each on 16 vCPUs (AMD EPYC).", "r²SCAN response to a field in VASP, 4 runs (98 to 100 atoms): 897 to 1,980 s each on 16 vCPUs (AMD EPYC, Intel Xeon).", "r²SCAN+rVV10 force constants in VASP, 4 runs (98 to 100 atoms): 424 to 610 s each on 16 vCPUs (AMD EPYC, Intel Xeon).", "r²SCAN+rVV10 elastic constants in VASP, 6 runs (98 to 100 atoms): 930 to 1,606 s each on 16 vCPUs (AMD EPYC, Intel Xeon).", "HSE06 levels in VASP, 4 runs (98 to 100 atoms): 177 to 322 s each on 16 vCPUs (AMD EPYC).", "r²SCAN optical spectrum in VASP, 4 runs (98 to 100 atoms): 414 to 1,134 s each on 16 vCPUs (AMD EPYC, Intel Xeon)."]}